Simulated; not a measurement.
{"formula": "CaZnGe", "space_group": "Pnma", "property": "band gap", "method": {"name": "HSE06, without phonons or spin–orbit coupling", "program": "dft", "known_error": "In our tests HSE06 closed several narrow gaps, of up to 0.3 eV, and an optical one of 0.75 eV. A zero can also be false where the real crystal has a lower symmetry."}, "caution": "The crystal's structure or ground state is in some doubt; see the notes after the results.", "structure": {"cell": {"a": 7.351, "b": 4.36, "c": 7.607}, "sites": [["Ca", "4c", 0.0038, 0.25, 0.2035], ["Zn", "4c", 0.1725, 0.25, 0.5789], ["Ge", "4c", 0.2864, 0.25, 0.9048]], "relaxed_in": "r²SCAN", "starting_structure": "a calculated one from the Open Quantum Materials Database"}, "values": {"band_gap_eV": 0.0}, "ground_state": {"method": "r²SCAN", "program": "dft", "energy_above_hull_meV_per_atom": 29, "band_gap_eV": 0.0, "magnetic_order": "none"}, "notes_on_the_results": {"notes": ["The valence and conduction bands overlap, by at least 0.47 eV.", "The remaining notes are on the crystal's structure and ground state.", "The crystal lies 29 meV per atom above another structure of this formula, one from the Materials Project in space group P6_3/mmc."]}, "run_times": {"this_property": ["HSE06 single point with band energies (12 atoms, 72 k-points, bands at 7 k-points): 60 s on 16 vCPUs (Intel Xeon)."]}}